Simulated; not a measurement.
{"formula": "Na2H2P2O6·6H2O", "space_group": "C2/c", "property": "lattice thermal conductivity", "of": {"temperature_K": 300}, "method": {"name": "the phonons' Boltzmann equation with three-phonon, four-phonon and isotope scattering, and wave-like tunnelling between branches, on forces from r²SCAN+rVV10", "program": "The DFT code, phono3py 4.13 and FourPhonon 1.3, with our own scripts for the force constants", "known_error": "In our tests near 300 K, some in PBEsol, crystals that were too anharmonic for this method or had imaginary modes came out at 0.3 to 4 times the measured value."}, "notes": ["An element's sites are numbered in the order in which the structure lists them.", "Wavevectors q are in the reciprocal axes of the conventional cell.", "The remaining notes are on the crystal's structure and ground state.", "The gap in r²SCAN+rVV10 is typically 20 to 30% too narrow, by our tests."], "caution": "Some of these results are doubtful; see the notes after them.", "structure": {"cell": {"a": 13.874, "b": 6.867, "c": 12.39, "beta": 115.31}, "sites": [["Na", "8f", 0.2389, 0.1174, 0.2367], ["H", "8f", 0.0076, 0.0206, 0.8886], ["H", "8f", 0.0281, 0.321, 0.6405], ["H", "8f", 0.0615, 0.1567, 1.0005], ["H", "8f", 0.1684, 0.223, 0.5456], ["H", "8f", 0.1744, 0.1321, 0.8981], ["H", "8f", 0.2064, 0.4284, 0.0499], ["H", "8f", 0.2197, 0.3718, 0.4046], ["P", "8f", 0.002, 0.3707, 0.1625], ["O", "8f", 0.0458, 0.1459, 0.9157], ["O", "8f", 0.0599, 0.1927, 0.1485], ["O", "8f", 0.0731, 0.4436, 0.6718], ["O", "8f", 0.11, 0.4007, 0.4329], ["O", "8f", 0.2175, 0.1438, 0.612], ["O", "8f", 0.2357, 0.1247, 0.8791]], "relaxed_in": "r²SCAN+rVV10", "starting_structure": "a measured one from the Crystallography Open Database"}, "values": {"conductivity_W_per_m_K": null}, "ground_state": {"method": "r²SCAN+rVV10", "program": "dft", "energy_above_hull_meV_per_atom": 22, "magnetic_order": "none"}, "notes_on_the_results": {"notes": ["The conductivity isn't settled, since the calculation gives its phonons a mean width of 9.8% of their frequencies, which is too wide for the method, whose limit is 8%. That width may be the method's error, since the crystal has stiff bonds, with phonons up to 3639 cm⁻¹, and where such bonds swing, as in a molecular ion, this method can overstate four-phonon scattering. Without four-phonon scattering, whose calculated rates are unsure once they are so high, the mean width would be 3.3%. The fitted force constants give no imaginary phonon.", "Much of the heat would pass by tunnelling between modes, which this method overestimates in a crystal of weakly bound layers, chains or molecules. The solution itself came to 1.82 W/(m K), as a mean over directions. That and the figures below may be far off, and count as no values. In our tests, crystals that were too anharmonic mostly came out at 0.4 to 0.9 times their measured conductivities, but CuI at 4 times. The force constants were fitted to the forces in 70 randomly displaced supercells, with Born charges found by perturbation theory with r²SCAN.", "By direction, the solution came to 1.85 W/(m K) along a, 1.96 along b and 1.61 along c, and its principal values are 1.61, 1.89 and 1.96. The lowest lies 4° from c. The lowest isn't settled, since much of it is tunnelling between modes, which this method overestimates across weakly bound layers or chains.", "The heat capacity is 2.39 MJ/(m³ K). In displacements as large as classical thermal motion's, the cubic forces are 19% of the harmonic ones. The strongest bonds set that figure, which says little of a loosely held atom. Over all the modes, most of which carry little heat, the phonons' widths are on average 9.8% of their frequencies, and would be 3.3% without four-phonon scattering. Four-phonon collisions make 25% of the scattering of those that carry the heat.", "Half of the heat is carried by phonons below 52 cm⁻¹, and nine tenths below 144, in a spectrum that reaches 3639 and whose widest gap runs from 1720 to 2663. Half is carried by free paths of over 9.9 nm, in modes that hold 0.65% of the heat capacity. Half is carried by phonons that are faster than 2.6 km/s, and half by those that live longer than 3.6 ps. These medians follow whichever modes still carry the heat, so more scattering can raise them.", "By frequency, in steps of 25 cm⁻¹ from zero, the shares of the heat are 9, 37, 30, 8, 4, 3, 1, 1, 1 and 1%, with 5% above 250. By branch, counted from the lowest at each wavevector, the first 6 carry 25, 24, 20, 5, 4 and 1%, and the other 174 together 22%.", "These are the 8 modes with the largest shares of the heat on this mesh of 90 wavevectors, each with its number of equivalent wavevectors, its frequency, speed and lifetime, and their joint share: branch 3 at q = (0, 1/5, 0), ×2, 53 cm⁻¹, 4.9 km/s, 5.5 ps, 5.2%; branch 1 at q = (0, 1/5, 0), ×2, 24 cm⁻¹, 2.5 km/s, 14 ps, 3.3%; branch 3 at q = (1/3, 0, 0), ×2, 50 cm⁻¹, 5.0 km/s, 4.0 ps, 3.2%; branch 3 at q = (0, 0, 1/3), ×2, 47 cm⁻¹, 4.0 km/s, 4.9 ps, 3.0%; branch 2 at q = (1/3, 0, −1/3), ×2, 31 cm⁻¹, 3.0 km/s, 8.7 ps, 2.8%; branch 2 at q = (0, 1/5, 1/3), ×4, 38 cm⁻¹, 2.6 km/s, 6.5 ps, 2.8%; branch 1 at q = (1/3, 0, 0), ×2, 24 cm⁻¹, 2.6 km/s, 12 ps, 2.8%; branch 1 at q = (1/3, 0, −1/3), ×2, 28 cm⁻¹, 2.6 km/s, 10 ps, 2.7%. The modes nearest Γ also stand for the longer waves that the mesh misses, so their shares, and those of the lowest frequencies, depend on the mesh. The four-phonon rates are sampled at random, so the lifetime and share of a mode that is scattered mostly that way can be far off.", "It would be 19% higher without four-phonon scattering, the same with one isotope of each element, and the same by relaxation times, which treat every collision as resisting the flow. Tunnelling between modes gives 51% of it, or 0.94 W/(m K), which is left out of the shares of the heat above. Our own correction for the longest sound waves, which phono3py's mesh samples poorly, gives 10% of the conductivity. In grains of 100 nm, whose walls scatter every phonon, it is 1.71 W/(m K), or 94% as much. That includes 0.94 W/(m K) of tunnelling, which was calculated again with the walls' scattering added to the modes' widths. Of the heat in those grains, tunnelling aside, half is carried below 53 cm⁻¹ and nine tenths below 166, and the lowest three branches carry 65%. Tunnelling isn't calculated again for the mean values without four-phonon scattering and with one isotope of each element, but is held at 0.94 W/(m K).", "By the fitted force constants, the lowest optical mode at Γ is 67 cm⁻¹, moving the atoms mostly along a, with 55% of its kinetic energy on O (14% on O2 and 11% on O5), 21% on Na and 21% on P; and the lowest mode of the waves that double the cell, at q = (0, 0, 1/2), is 42 cm⁻¹, moving the atoms mostly along a, with 60% of its kinetic energy on O (11% on O2 and 10% on O5), 20% on P and 16% on Na. A mode can be low because its atoms are heavy, so these shares needn't show which atom is held most loosely.", "At 300 K its phonons are strongly damped. Heat then also shifts their frequencies, which is left out, and can change the value by a third or more. The widths and the four-phonon share may be too high, and the conductivity too low, since the crystal has stiff bonds, with phonons up to 3639 cm⁻¹, and where such bonds swing, as in a molecular ion, this method can overstate four-phonon scattering. Hydrogen's zero-point motion is large, and its effect on the force constants is left out. In our test, r²SCAN gave LiH 1.5 times its measured conductivity, and NaH 3 times a pressed pellet's.", "A separate calculation of its harmonic spectrum, by frozen waves, found no imaginary mode at its own wavevectors.", "The remaining notes are on the crystal's structure and ground state.", "Its volume ends 5% smaller than in the measured structure from which it began. The calculation leaves out thermal and zero-point expansion."]}, "run_times": {"this_property": ["Drawing of randomly displaced supercells: 12 s on 4 vCPUs (Intel Xeon).", "r²SCAN+rVV10 single point, 74 runs: from 9 s (180 atoms, 1 k-point) to 92 s (300 atoms, 6 k-points) on 16 vCPUs (Intel Xeon), summing to 28 min.", "r²SCAN DFPT permittivity and Born charges with their ground state (60 atoms, 25 k-points, further k-points of its own for the field's response): 38 s on 16 vCPUs (Intel Xeon).", "phono3py and FourPhonon, phonon Boltzmann transport with three-phonon scattering and randomly sampled four-phonon processes, after a fit of force constants to given forces (60 atoms, 90 three-phonon q-points): 30 min on 32 vCPUs (AMD EPYC).", "Together these used 24 vCPU-hours."]}}